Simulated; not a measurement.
{"formula": "HfVO4F", "space_group": "C2/m", "property": "elastic stiffness", "method": {"name": "r²SCAN, from the stresses under strains of about 1% with the atoms relaxed, at 0 K", "program": "dft", "known_error": "In our tests of r²SCAN on semiconductors and insulators without moments, the bulk modulus was typically 6% from the measured one (167 crystals), and the shear modulus 4%, mostly too high (57)."}, "notes": ["The constants are the independent ones, in Voigt's notation, with x along a and y in the plane of a and b.", "The first three moduli are a polycrystal's, as Hill's means of Reuss's and Voigt's bounds, and they give the sound speeds and the Debye temperature. The hydrostatic bulk modulus is a single crystal's, in the limit of zero pressure. The minimum conductivity is Cahill's estimate of what vibrations alone would carry in the same solid fully disordered, at high temperature, and isn't the crystal's.", "An elastically stable crystal can still have unstable vibrations.", "The values leave out spin–orbit coupling.", "The remaining notes are on the crystal's structure and ground state.", "In our tests on thirteen oxides of pentavalent V, the gap in r²SCAN was from 13% narrower than the measured one to 30% wider, and more often wider."], "caution": "Some of these results are doubtful; see the notes after them.", "structure": {"cell": {"a": 8.967, "b": 6.745, "c": 6.49, "beta": 108.62}, "sites": [["Hf", "4i", 0.2147, 0, 0.1036], ["V", "4i", 0.3473, 0, 0.7097], ["O", "4i", 0.2523, 0, 0.4434], ["O", "4i", 0.4573, 0, 0.2341], ["O", "8j", 0.2071, 0.3079, 0.1509], ["F", "4i", 0.0158, 0, 0.8301]], "relaxed_in": "r²SCAN", "starting_structure": "a calculated one from the Alexandria database"}, "values": {"bulk_modulus_GPa": 136, "shear_modulus_GPa": 41.4, "young_modulus_GPa": 113, "poisson_ratio": 0.36, "elastically_stable": true, "elastic_constants_GPa": {"C11": 230, "C12": 69.8, "C13": 123, "C22": 265, "C23": 61.7, "C33": 237, "C44": 17.7, "C55": 65.4, "C66": 26.1, "C15": 31.9, "C25": 1.4, "C35": 18.5, "C46": 10.7}, "density_g_per_cm3": 5.58, "hydrostatic_bulk_modulus_GPa": 133, "bulk_modulus_bounds_GPa": [133, 138], "shear_modulus_bounds_GPa": [29.2, 53.7], "universal_anisotropy_index": 4.2, "bulk_over_shear_modulus": 3.28, "young_moduli_along_x_y_z_GPa": [152, 240, 168], "linear_compressibilities_along_x_y_z_per_TPa": [2.58, 2.55, 2.36], "longitudinal_sound_speed_km_per_s": 5.85, "transverse_sound_speed_km_per_s": 2.72, "mean_sound_speed_km_per_s": 3.07, "debye_temperature_K": 386, "minimum_lattice_thermal_conductivity_W_per_m_K": 1.1}, "ground_state": {"method": "r²SCAN", "program": "dft", "energy_above_hull_meV_per_atom": 10, "magnetic_order": "none"}, "notes_on_the_results": {"notes": ["The crystal is so anisotropic that its polycrystal's shear modulus, and what follows from that, is only a rough guide."]}, "run_times": {"this_property": ["r²SCAN relaxation in a fixed cell for the elastic constants, 9 runs (14 atoms, 100 k-points): from 12 s to 30 s (both of those: 6 steps) on 16 vCPUs, summing to 3.5 min."]}}